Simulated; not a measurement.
{"material": "amorphous SiO₂/largely crystalline HfO₂ with an oxide layer of 75% P and 25% Al", "family": "dipole layers between amorphous silica and largely crystalline hafnia", "design": {"dopant": "P", "codopant": "Al", "share": 25}, "added_cations_1e14_per_cm2": {"Al": 1.81, "P": 5.44}, "method": "Learned potentials made this structure. NEP89 quenched the two films, and PET-MAD relaxed them, and then, with every mass set to 25 u, melted the middle of the stack at 5000 K, held it at 3200 K for 4.5 ps, cooled it to 1400 K in 9 ps and then to 100 K, and relaxed it. r²SCAN at 500 eV (PAW, Γ point, dipole correction) then relaxed it for up to 12 steps, towards 0.12 eV/Å. Atoms tagged 0 stayed where the potentials put them, and those tagged 2 moved as one body. The undoped stacks' and crystalline oxides' values were calculated beforehand in the DFT code, with the same PAW files. A threshold shift is the vacuum step of a blank, which is the same stack with a layer of HfO₂, less this stack's. In trials with P alone, no chain of bonds joined the silica to the hafnia in 3 of 16 cells. The shift of such a cell is that of two separate faces with the oxide between them, and not of a bonded gate stack.", "check_against_measurements": "This method missed its check: for six elements, differences between mean shifts were 0.32 V off, where 0.25 was allowed and predicting no change gives 0.44. That supports a large change's direction, and not its size. The other quantities are unchecked. Measured with Al alone, in other stacks: +40 mV for each 10¹⁴/cm² (Suarez-Segovia et al., IEEE Electron Device Letters), and +0.12 V for 0.56 nm of its oxide (Zheng et al., IEEE Transactions on Electron Devices, 2022). No measured shift was compared for P.", "limits": "There is no silicon channel, gate metal or fixed charge, and the layer was put at the interface by hand. The potentials have no explicit long-range electrostatics. PET-MAD's energies favour large dipoles more than r²SCAN's do, so it probably exaggerates differences between layers. The slab's free faces can set its gap. The melt's height is fixed by an assumed volume for each oxide, which the added thickness mostly repeats.", "note": "This is one small glass. Its step scatters from glass to glass by 0.6 to 1.2 V, depending on the layer, so only the mean of many is a prediction. A state's shares are as the DFT code divides it among the atoms, and another division would give other shares.", "zero_of_the_shifts": "The blank only adds HfO₂ to HfO₂, which should shift nothing, yet its vacuum step lies 0.26 ± 0.05 V from that of the stack with no layer, for an unknown cause. So the zero of these shifts is unsure by about that much, and those from the blank were mostly more negative than the measured ones.", "threshold_shift_of_all_cells_V": {"mean": -0.291, "standard_error": 0.093, "cells": 126, "mean_from_the_stack_with_no_layer": -0.027}, "r2SCAN": {"vacuum_step_hafnia_less_silica_eV": -0.297, "slab_gap_eV": 4.049, "highest_filled_state_shares": {"O": 0.96, "Si": 0.0, "Hf": 0.01, "P": 0.03, "Al": 0.0}, "lowest_empty_state_shares": {"O": 0.61, "Si": 0.39, "Hf": 0.0, "P": 0.0, "Al": 0.0}, "threshold_shift_V": -0.992, "largest_force_left_eV_per_angstrom": 0.184, "dopants": {"Al": {"effective_coordination_number": 4.81, "oxygen_bond_angstrom": 1.84, "share_of_its_oxygens_on_Si": 0.0, "share_of_its_oxygens_on_Hf": 0.78}, "P": {"effective_coordination_number": 3.85, "oxygen_bond_angstrom": 1.534, "share_of_its_oxygens_on_Si": 0.1, "share_of_its_oxygens_on_Hf": 0.52}}, "Si_O_Si_bridges": 46, "oxygens_on_one_Si": 3, "O_O_bonds": 0}, "structure_from_the_learned_potentials": {"cell_angstrom": [10.5, 10.5, 30.0], "elements": "O O O Si O Si Si Si Si O O O Si O O Si O O Si O Si O O Si O Si O Si O Si O O O O O Si O O Si O Si O O O O O O Si O O O O O O O Si O Si Si Si Si O Si O O O O O Si O O O O Hf O Hf Hf O O O O O O O O O Hf Hf O O O Hf O Hf O O O O Hf O Hf O O O Hf O Hf Hf O O O O Hf Hf Hf O Hf Hf O Hf O O O Hf Hf Hf O O O Hf O Hf O O O O O O O O Hf O O O O O O P P O O O O O Al O P O O O O O O P O P O Al P O", "tags": "10100111100101111100001100001000111111010101001000010001111010110101010022122122122221112121112222212211211121221221111211112212122111212111122211111111111111111111111111", "positions_angstrom": [[1.751, 7.616, 10.789], [8.64, 5.703, 7.668], [2.146, 9.771, 9.299], [5.654, 4.928, 6.858], [6.681, 10.021, 8.967], [5.977, 0.949, 9.231], [0.675, 4.306, 12.949], [1.957, 7.17, 12.382], [1.297, 4.651, 9.25], [6.353, 4.644, 8.304], [8.553, 8.902, 7.549], [1.027, 2.759, 12.613], [1.719, 0.686, 8.649], [8.157, 1.025, 12.11], [7.96, 6.262, 11.946], [9.179, 10.383, 11.536], [4.616, 0.731, 10.083], [0.189, 0.37, 11.895], [2.967, 1.622, 6.079], [2.766, 3.223, 5.768], [8.082, 9.222, 9.047], [2.188, 3.916, 8.137], [6.136, 7.957, 11.97], [1.306, 1.546, 11.576], [8.873, 7.211, 5.52], [7.969, 4.474, 8.514], [9.904, 9.843, 5.508], [2.728, 4.519, 6.722], [9.656, 4.534, 12.509], [0.227, 0.651, 6.049], [0.451, 7.987, 6.89], [4.494, 1.259, 5.586], [7.287, 3.614, 12.117], [9.099, 10.171, 9.905], [8.503, 4.54, 10.017], [2.69, 8.288, 9.586], [1.321, 1.639, 9.912], [4.242, 5.207, 16.823], [8.563, 2.838, 6.126], [2.834, 1.208, 11.959], [8.208, 5.837, 6.097], [6.897, 1.975, 10.084], [2.876, 1.287, 7.674], [5.53, 1.698, 12.33], [8.455, 3.114, 7.74], [5.592, 3.574, 5.992], [1.6, 5.634, 12.668], [9.53, 8.482, 6.336], [0.432, 0.506, 7.665], [6.58, 5.996, 6.05], [1.726, 0.815, 5.387], [1.042, 8.16, 13.388], [4.114, 5.325, 6.983], [0.811, 6.047, 8.676], [7.326, 1.817, 5.711], [7.665, 7.77, 11.509], [4.454, 9.819, 12.357], [4.342, 0.78, 11.704], [4.594, 8.324, 11.803], [1.43, 6.865, 7.424], [6.985, 2.082, 11.711], [1.761, 5.754, 6.273], [8.354, 4.737, 11.636], [1.001, 4.214, 10.653], [8.563, 4.352, 5.441], [3.552, 7.4, 12.644], [5.712, 1.647, 7.825], [4.182, 8.238, 10.213], [5.797, 2.002, 6.254], [7.82, 7.86, 9.883], [2.737, 7.598, 8.054], [9.898, 2.016, 5.745], [8.29, 3.016, 22.799], [9.764, 10.015, 24.184], [1.416, 1.2, 20.782], [9.766, 3.015, 24.184], [1.926, 8.265, 23.081], [7.081, 8.304, 20.91], [0.56, 4.763, 24.552], [3.04, 6.515, 22.796], [9.709, 2.875, 18.978], [5.761, 6.517, 22.602], [8.619, 1.266, 24.612], [3.367, 4.765, 24.61], [8.288, 6.518, 22.8], [4.286, 1.676, 20.421], [5.749, 3.028, 20.514], [3.211, 8.11, 19.179], [0.559, 8.266, 24.554], [9.522, 10.332, 19.156], [5.76, 10.015, 22.603], [5.385, 10.183, 20.482], [2.042, 3.05, 19.247], [0.604, 6.551, 20.43], [0.513, 3.014, 22.596], [5.808, 1.265, 24.559], [3.042, 3.015, 22.796], [8.619, 8.267, 24.613], [4.514, 3.014, 24.186], [1.502, 0.759, 17.949], [7.177, 1.266, 23.088], [3.366, 1.266, 24.609], [1.799, 4.45, 16.842], [9.185, 0.173, 16.33], [7.178, 4.766, 23.086], [9.543, 8.662, 14.882], [5.921, 6.461, 20.433], [0.61, 9.822, 20.31], [0.51, 10.014, 22.597], [6.896, 4.726, 21.025], [0.511, 6.516, 22.597], [8.62, 4.768, 24.612], [8.439, 8.369, 19.317], [7.175, 8.267, 23.089], [1.929, 4.764, 23.081], [3.503, 10.166, 19.509], [3.053, 4.572, 18.447], [10.059, 1.401, 17.67], [9.778, 4.903, 20.392], [4.51, 10.015, 24.187], [1.34, 8.844, 18.601], [3.851, 2.309, 17.813], [1.675, 4.816, 21.043], [8.942, 5.104, 18.567], [1.928, 1.266, 23.08], [9.764, 6.516, 24.184], [9.84, 8.282, 20.764], [5.808, 4.765, 24.556], [8.485, 8.426, 17.213], [4.511, 6.514, 24.186], [5.763, 3.014, 22.602], [5.622, 9.229, 16.884], [7.506, 6.479, 19.139], [6.325, 9.567, 18.696], [3.366, 8.265, 24.608], [1.884, 8.212, 20.94], [0.559, 1.266, 24.552], [6.762, 1.221, 20.936], [2.243, 6.299, 19.046], [9.922, 6.798, 18.764], [0.523, 3.223, 20.528], [3.038, 10.016, 22.797], [8.288, 10.016, 22.8], [5.807, 8.265, 24.561], [5.783, 7.205, 16.129], [0.233, 2.614, 16.254], [6.685, 5.052, 17.135], [0.514, 4.117, 16.112], [0.646, 8.259, 14.928], [3.594, 8.894, 17.212], [4.606, 8.123, 20.608], [3.382, 2.062, 15.285], [9.877, 4.918, 16.774], [4.587, 4.703, 19.862], [1.959, 9.688, 17.16], [8.085, 2.99, 16.757], [5.415, 6.105, 17.086], [7.165, 9.48, 15.452], [0.618, 4.386, 14.605], [5.605, 2.962, 16.162], [1.299, 9.53, 15.535], [6.447, 3.021, 18.588], [0.891, 7.038, 15.686], [8.588, 9.314, 15.98], [8.656, 8.928, 12.117], [4.328, 1.935, 16.384], [5.066, 0.577, 16.48], [2.862, 1.399, 19.276], [6.721, 3.388, 17.148], [5.088, 6.866, 18.425]]}, "structure_after_r2SCAN": {"cell_angstrom": [10.5, 10.5, 30.0], "elements": "O O O Si O Si Si Si Si O O O Si O O Si O O Si O Si O O Si O Si O Si O Si O O O O O Si O O Si O Si O O O O O O Si O O O O O O O Si O Si Si Si Si O Si O O O O O Si O O O O Hf O Hf Hf O O O O O O O O O Hf Hf O O O Hf O Hf O O O O Hf O Hf O O O Hf O Hf Hf O O O O Hf Hf Hf O Hf Hf O Hf O O O Hf Hf Hf O O O Hf O Hf O O O O O O O O Hf O O O O O O P P O O O O O Al O P O O O O O O P O P O Al P O", "tags": "10100111100101111100001100001000111111010101001000010001111010110101010022122122122221112121112222212211211121221221111211112212122111212111122211111111111111111111111111", "positions_angstrom": [[1.908, 7.498, 10.644], [8.64, 5.703, 7.668], [2.164, 9.76, 9.266], [5.654, 4.928, 6.858], [6.681, 10.021, 8.967], [5.983, 0.954, 9.234], [0.859, 4.146, 12.67], [2.168, 7.004, 12.186], [1.285, 4.649, 9.234], [6.353, 4.644, 8.304], [8.553, 8.902, 7.549], [1.373, 2.632, 12.456], [1.719, 0.686, 8.649], [8.156, 1.038, 12.089], [8.348, 6.239, 11.948], [9.158, 10.382, 11.523], [4.633, 0.716, 10.09], [0.182, 0.294, 11.898], [2.967, 1.622, 6.079], [2.766, 3.223, 5.768], [8.082, 9.222, 9.047], [2.188, 3.916, 8.137], [6.25, 7.601, 11.828], [1.419, 1.314, 11.567], [8.873, 7.211, 5.52], [7.969, 4.474, 8.514], [9.904, 9.843, 5.508], [2.728, 4.519, 6.722], [9.763, 4.224, 12.444], [0.227, 0.651, 6.049], [0.451, 7.987, 6.89], [4.494, 1.259, 5.586], [7.302, 3.636, 12.108], [9.09, 10.188, 9.893], [8.516, 4.509, 10.005], [2.792, 8.31, 9.529], [1.387, 1.589, 9.938], [4.663, 4.778, 16.318], [8.563, 2.838, 6.126], [2.856, 0.687, 11.946], [8.208, 5.837, 6.097], [6.894, 1.99, 10.082], [2.876, 1.287, 7.674], [5.515, 1.712, 12.312], [8.455, 3.114, 7.74], [5.592, 3.574, 5.992], [1.797, 5.477, 12.428], [9.53, 8.482, 6.336], [0.432, 0.506, 7.665], [6.58, 5.996, 6.05], [1.726, 0.815, 5.387], [1.241, 7.994, 13.106], [4.114, 5.325, 6.983], [0.811, 6.047, 8.676], [7.326, 1.817, 5.711], [7.812, 7.672, 11.47], [4.888, 9.698, 12.293], [4.44, 0.637, 11.722], [4.792, 8.216, 11.685], [1.43, 6.865, 7.424], [6.978, 2.1, 11.712], [1.761, 5.754, 6.273], [8.476, 4.662, 11.636], [0.901, 4.145, 10.593], [8.563, 4.352, 5.441], [3.736, 7.287, 12.486], [5.712, 1.647, 7.825], [4.299, 8.3, 10.117], [5.797, 2.002, 6.254], [7.922, 7.825, 9.846], [2.737, 7.598, 8.054], [9.898, 2.016, 5.745], [8.874, 2.581, 22.262], [10.347, 9.58, 23.647], [1.967, 0.802, 20.305], [10.349, 2.58, 23.647], [2.51, 7.83, 22.544], [7.647, 7.827, 20.414], [1.143, 4.328, 24.015], [3.623, 6.08, 22.259], [10.134, 2.39, 18.555], [6.344, 6.082, 22.066], [9.202, 0.831, 24.076], [3.951, 4.33, 24.074], [8.872, 6.083, 22.263], [4.826, 1.268, 19.891], [6.341, 2.583, 19.965], [3.735, 7.693, 18.65], [1.142, 7.831, 24.018], [10.03, 9.865, 18.651], [6.343, 9.58, 22.066], [5.814, 9.804, 20.001], [2.537, 2.622, 18.729], [1.142, 6.151, 19.91], [1.097, 2.579, 22.059], [6.391, 0.83, 24.022], [3.625, 2.58, 22.259], [9.203, 7.832, 24.076], [5.097, 2.579, 23.649], [1.936, 0.336, 17.576], [7.76, 0.831, 22.551], [3.95, 0.831, 24.072], [2.197, 4.092, 16.464], [9.47, -0.197, 15.899], [7.762, 4.331, 22.549], [9.869, 8.194, 14.622], [6.396, 6.024, 19.902], [1.19, 9.412, 19.768], [1.094, 9.579, 22.06], [7.505, 4.275, 20.44], [1.095, 6.081, 22.06], [9.204, 4.333, 24.075], [8.971, 7.941, 18.884], [7.758, 7.832, 22.552], [2.512, 4.328, 22.544], [3.886, 9.744, 19.089], [3.55, 4.158, 17.987], [10.492, 0.968, 17.213], [10.332, 4.48, 19.974], [5.094, 9.58, 23.65], [1.828, 8.364, 18.084], [4.358, 1.844, 17.35], [2.244, 4.382, 20.494], [9.309, 4.641, 18.293], [2.511, 0.83, 22.543], [10.348, 6.081, 23.647], [10.421, 7.888, 20.282], [6.392, 4.329, 24.02], [8.532, 8.129, 16.786], [5.095, 6.079, 23.65], [6.346, 2.579, 22.065], [6.125, 8.745, 16.431], [7.922, 6.072, 18.596], [6.661, 9.216, 18.275], [3.95, 7.83, 24.072], [2.442, 7.781, 20.416], [1.142, 0.831, 24.015], [7.307, 0.808, 20.385], [2.772, 5.901, 18.543], [10.327, 6.368, 18.338], [1.048, 2.795, 20.028], [3.622, 9.58, 22.26], [8.871, 9.581, 22.263], [6.39, 7.83, 24.025], [6.132, 6.771, 15.465], [0.697, 2.226, 15.831], [7.12, 4.667, 16.456], [0.891, 3.75, 15.783], [0.974, 7.992, 14.655], [4.067, 8.566, 16.712], [5.13, 7.685, 20.086], [3.854, 1.369, 14.866], [10.242, 4.447, 16.528], [5.139, 4.317, 19.347], [2.431, 9.32, 16.724], [8.491, 2.523, 16.037], [5.843, 5.691, 16.469], [7.512, 9.105, 14.843], [0.89, 4.21, 14.335], [5.987, 2.564, 15.648], [1.546, 9.316, 15.212], [7.044, 2.751, 18.017], [1.414, 6.798, 15.369], [8.853, 8.97, 15.538], [8.646, 8.929, 12.095], [4.845, 1.419, 15.939], [5.71, 0.156, 16.085], [3.35, 0.992, 18.8], [7.196, 3.013, 16.519], [5.593, 6.514, 17.803]]}, "run_times": ["melt and quench of 2 cells with the learned potential PET-MAD, 64 runs (170 atoms): 2,314 to 6,516 s each on 4 vCPUs (AMD EPYC, Intel Xeon).", "r²SCAN relaxation, 128 runs (170 atoms): 113 to 1,440 s each on 16 vCPUs (AMD EPYC, Intel Xeon).", "HSE06 single point, 3 runs (170 atoms): 576 to 967 s each on 16 vCPUs (AMD EPYC, Intel Xeon)."]}